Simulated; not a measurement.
{"formula": "RbNiF3", "space_group": "P6_3/mmc", "property": "band gap and magnetic moments under pressure", "method": {"name": "r²SCAN+U (U = 2.4 eV on Ni), from cells of slightly less and more volume with the shape and atoms relaxed, at 0 K", "program": "dft", "known_error": "In our tests of r²SCAN on nine mostly stiff crystals without moments, the gap's dE/d ln V was on average 1.0 eV from the measured one and its dE/dP 7 meV per GPa, though a soft crystal's error per GPa can be many times that, and those tests say nothing of a magnet's slopes."}, "notes": ["The remaining notes are on the crystal's structure and ground state.", "In our tests on five chlorides and bromides, the gap in r²SCAN with a U was up to 1.5 eV too narrow. We have tested no fluoride, whose gap may be several eV too narrow.", "r²SCAN+U can choose the wrong magnetic order, or give one to a crystal that really has none."], "caution": "Some of these results are doubtful; see the notes after them.", "values": {"gap_slope_with_pressure_meV_per_GPa": 37.0, "gap_slope_with_log_volume_eV": -2.53, "least_direct_gap_slope_with_log_volume_eV": -0.94, "log_moment_slope_with_log_volume": 0.04, "hydrostatic_bulk_modulus_GPa": 68.4}, "structure": {"cell": {"a": 5.846, "c": 14.312}, "sites": [["Rb", "2b", 0, 0, 0.25], ["Rb", "4f", "1/3", "2/3", 0.0934], ["Ni", "2a", 0, 0, 0], ["Ni", "4f", "1/3", "2/3", 0.6554], ["F", "6h", 0.5174, 0.0348, 0.25], ["F", "12k", 0.1657, 0.3314, 0.5799]], "relaxed_in": "r²SCAN+U (U = 2.4 eV on Ni)", "starting_structure": "a measured one from the Crystallography Open Database"}, "ground_state": {"method": "r²SCAN+U", "program": "dft", "energy_above_hull_meV_per_atom": 0, "band_gap_eV": 5.04, "magnetic_order": "ferrimagnetic"}, "notes_on_the_results": {"notes": ["With 2% less and more volume (steps of 0.02 in ln V), and the shape and atoms relaxed, in the same magnetic order, the pressure changes by +1.43 and −1.30 GPa, which is a bulk modulus of 68.4 GPa. Each 1% of volume changes a by 0.36% and c by 0.28%.", "The r²SCAN+U gap changes by +51 meV when squeezed and by −51 meV when stretched, so dE/d ln V is −2.53 eV and dE/dP is 37.0 meV per GPa.", "The least direct gap changes by +19 meV when squeezed and by −19 meV when stretched, so its dE/d ln V is −0.94 eV and its dE/dP is 13.7 meV per GPa.", "The integral of the spin density's size, which is 0.39 μB per atom, changes by −0.07% when squeezed and by +0.07% when stretched, so d ln m/d ln V is 0.04. The net moment doesn't change.", "A slope of under 1 eV in the volume is within the method's error, so even its sign is unsure."]}, "run_times": {"this_property": ["r²SCAN+U relaxation in a fixed cell, 5 runs (30 atoms, 147 k-points, spin-polarised): from 13 s (2 steps) to 65 s (4 steps) on 16 vCPUs, summing to 3.6 min.", "r²SCAN+U single point with band energies, 3 runs (30 atoms, 147 k-points, bands at 22 k-points, spin-polarised): 16 to 59 s each on 16 vCPUs (Intel Xeon), summing to 1.9 min.", "Together these used 88 vCPU-minutes."]}}